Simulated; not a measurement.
{"formula": "Rb3NbF7", "space_group": "Cm", "property": "electric field gradients and quadrupole couplings", "method": {"name": "r²SCAN", "program": "dft", "known_error": "In our tests on 74 crystals, none a known magnet or with a U, 83 quadrupole couplings lay typically 10% from the measured ones, but small ones can be far off, and in four salts with nearly degenerate d orbitals Fe's Mössbauer splittings were mostly 1.6 to 3 times too large."}, "notes": ["The gradients are for atoms at rest. Vzz is the tensor's principal value of largest size. A coupling is the size of eQVzz/h, for the isotope's tabulated quadrupole moment Q (Stone, IAEA, INDC(NDS)-0833, 2021). A site's number counts its element's sites in the structure's order.", "The gradients are those of the magnetic state, whose order, uneven filling of the orbitals or slight distortion can give a site a gradient or an asymmetry that the structure's symmetry forbids. Where it makes a site's atoms differ, the largest is given. An NQR line leaves out the hyperfine field of that order, which would split it.", "The remaining notes are on the crystal's structure and ground state.", "r²SCAN can choose the wrong magnetic order, or give one to a crystal that really has none."], "caution": "Some of these results are doubtful; see the notes after them.", "structure": {"cell": {"a": 8.796, "b": 8.49, "c": 6.989, "beta": 124.41}, "sites": [["Rb", "2a", 0, 0, 0], ["Rb", "4b", 0.006, 0.2639, 0.5051], ["Nb", "2a", 0.4573, 0, 0.9703], ["F", "2a", 0.1727, 0, 0.7625], ["F", "2a", 0.3669, 0, 0.1831], ["F", "2a", 0.6288, 0, 0.8623], ["F", "4b", 0.135, 0.3372, 0.2052], ["F", "4b", 0.3817, 0.2082, 0.7853]], "relaxed_in": "r²SCAN", "starting_structure": "a calculated one from the Alexandria database"}, "values": {"sites": {"Rb1": {"Vzz_1e21_V_per_m2": 8.8, "asymmetry": 0.11, "isotope": "87Rb", "quadrupole_coupling_size_MHz": 28.4, "highest_NQR_line_MHz": 14.2}, "Rb2": {"Vzz_1e21_V_per_m2": 5.85, "asymmetry": 0.78, "isotope": "87Rb", "quadrupole_coupling_size_MHz": 18.9, "highest_NQR_line_MHz": 10.4}, "Nb": {"Vzz_1e21_V_per_m2": -18.2, "asymmetry": 0.12, "Vzz_axis": "at 50° to its shortest bond (to F)", "isotope": "93Nb", "quadrupole_coupling_size_MHz": 141, "highest_NQR_line_MHz": 23.4}, "F1": {"Vzz_1e21_V_per_m2": 8.58, "asymmetry": 0.17}, "F2": {"Vzz_1e21_V_per_m2": 6.23, "asymmetry": 0.99}, "F3": {"Vzz_1e21_V_per_m2": 6.47, "asymmetry": 0.08}, "F4": {"Vzz_1e21_V_per_m2": 6.84, "asymmetry": 0.63}, "F5": {"Vzz_1e21_V_per_m2": 7.44, "asymmetry": 0.43}}}, "ground_state": {"method": "r²SCAN", "program": "dft", "energy_above_hull_meV_per_atom": 21, "magnetic_order": "ferromagnetic", "kind_of_order_is_decided_in_this_method": false}, "notes_on_the_results": {"notes": ["By Löwdin's projections, Nb's d orbitals hold 2.89 electrons, and dxy + dx²−y² − (dxz + dyz)/2 − dz² is −0.69, with z along the axis of Vzz. These counts move charge from anions to cations, so they compare only between sites with like neighbours, and to about 0.03 electron. A positive imbalance makes Vzz more positive, but uneven p orbitals, which aren't counted, often outweigh it.", "Where the asymmetry is near 1, Vzz's sign and axis say little.", "The remaining notes are on the crystal's structure and ground state.", "The magnetic order is undecided, since the lowest states are too close to rank with confidence.", "Without a U, the gap in r²SCAN of a compound with moments on an open d shell can be several times too narrow."]}, "run_times": {"this_property": ["r²SCAN single point with electric field gradients (11 atoms, 180 k-points, spin-polarised): 17 s on 16 vCPUs (AMD EPYC).", "r²SCAN single point (11 atoms, 180 k-points, spin-polarised): 20 s on 16 vCPUs (AMD EPYC).", "Together these used 9.9 vCPU-minutes."]}}